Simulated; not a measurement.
{"formula": "La2MgNi2Al3", "space_group": "Cm", "property": "orbital make-up of the electronic states", "method": {"name": "r²SCAN, with Löwdin's projections of the states", "program": "our DFT code", "known_error": "In our tests on 61 crystals, our DFT code and VASP agreed within 0.05 eV on a centre and 1 point on a share nine times in ten, but another choice of orbitals often changes a share by 10 to 60% of itself, and typically moves a centre by 0.1 eV, or by 0.3 for an early metal's d and 0.7 for a metal's p."}, "notes": ["Our DFT code projects the states on free atoms' orbitals, made orthogonal by Löwdin's method, and our own script averages over energy, so counts and shares are approximate.", "A shell's centre is the mean energy of the middle 80% of its filled states, over all its element's atoms, and its marks are the means around their 10% and 90% points. Its count includes its share of the bonds, so a formally empty shell has one too.", "Energies are from the Fermi level, and states are counted down to −12 eV, or −17 for La 5d and Al 3p. A shell may have gaps between its marks, so its centre is a mean and needn't be a level. Weight in a distant band can pull a mark far out, and the centre too.", "Densities of states are of both spins, and are converged to about 5%, except beside narrow peaks and in dips. Those at the Fermi level are averaged over about 0.1 eV, so beside a steep edge they take in its tail.", "The rest of the states lies in shells that aren't named, such as most elements' outer s, or in no orbital, as between the atoms. Most metals' empty p shells aren't projected on, so their neighbours' counts and shares take in part of that weight.", "The d shell of La is wide enough to take in part of the neighbours' states, so its weight in the filled states and at the Fermi level can be too high.", "The f shell of La is empty in the free atom, so its count is mixed in from other states, and its weight in the filled states and at the Fermi level depends much on the projection."], "values": {"filled_shells": {"La 5d": {"electrons_per_atom": 2.4, "centre_eV": -2.06, "lower_mark_eV": -5.2, "upper_mark_eV": -0.2}, "La 4f": {"electrons_per_atom": 0.2, "centre_eV": -1.45, "lower_mark_eV": -3.5, "upper_mark_eV": -0.2}, "Ni 3d": {"electrons_per_atom": 8.9, "centre_eV": -2.03, "lower_mark_eV": -2.9, "upper_mark_eV": -1.2}, "Al 3p": {"electrons_per_atom": 2.3, "centre_eV": -2.53, "lower_mark_eV": -5.7, "upper_mark_eV": -0.5}}, "states_at_the_fermi_level_per_eV_per_atom": 0.77, "mean_states_per_eV_per_atom_in_ranges_from_the_fermi_level": {"−1.5 to 0 eV": 0.71, "−0.3 to 0 eV": 0.64, "0 to 0.3 eV": 0.65, "0 to 1.5 eV": 0.61}, "shares_at_the_fermi_level_percent": {"La 5d": 40, "Al 3p": 27, "Ni 3d": 13, "La 4f": 3, "the rest": 16}, "states_at_the_fermi_level_per_eV_per_atom_of_its_element": {"La 5d": 1.25, "La 4f": 0.088, "Ni 3d": 0.41, "Al 3p": 0.56}}, "structure": {"cell": {"a": 10.763, "b": 4.18, "c": 7.218, "beta": 90.93}, "sites": [["La", "2a", 0, 0, 0], ["La", "2a", 0.1003, 0, 0.4831], ["Mg", "2a", 0.3808, 0, 0.6835], ["Ni", "2a", 0.2601, 0, -0.0064], ["Ni", "2a", 0.8227, 0, 0.4771], ["Al", "2a", 0.3704, 0, 0.2908], ["Al", "2a", 0.7157, 0, 0.7973], ["Al", "2a", 0.7224, 0, 0.1741]], "relaxed_in": "r²SCAN", "starting_structure": "a calculated one from the Open Quantum Materials Database"}, "ground_state": {"method": "r²SCAN", "program": "our DFT code", "energy_above_hull_meV_per_atom": 46, "magnetic_order": "none"}, "notes_on_the_results": {"notes": ["Within 1.5 eV of the Fermi level the density of states, per eV and atom and averaged over about 0.1 eV, is highest (1.03) at −1.35 eV. Within 1.5 eV of the Fermi level it is lowest (0.28) at +0.65 eV."]}, "run_times": {"this_property": ["Our DFT code, r²SCAN single point with density of states (8 atoms, 405 k-points, 2,601-point k-mesh for the density of states): 58 s on 16 vCPUs (AMD EPYC)."]}}